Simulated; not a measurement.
{"formula": "Cu2ZnSiS4", "space_group": "Pmn2_1", "property": "point defect", "of": {"defect": "Cu on Zn's site"}, "method": {"name": "r²SCAN supercell at one k-point, searched from several starting structures in PBEsol, corrected for its size, and set against HSE06's band edges", "program": "VASP 6.6.1, with our DFT code for the band edges and the permittivity, and pydefect 0.10.1 for the correction", "known_error": "This sort of defect wasn't checked systematically, but donors' levels deeper than 0.1 eV were 0.4 eV from measured ones on average, and anion vacancies' 0.6 eV; formation energies were 0.5 eV off for Schottky and Frenkel pairs, nearly all in halides, and a like calculation of neutral oxygen vacancies was 0.8 eV off."}, "notes": ["Charges from +1 to −3 were calculated, in a supercell of 64 atoms whose images lie 11.5 Å apart. There, at one mean-value k-point, away from Γ, VASP relaxed 13 defect structures with PBEsol, and then, with r²SCAN, the best at each charge that the defect held. A relaxation stops, often at its first step in the second functional, once it is predicted to gain under 4 meV more in the first or 8 meV in the second, and that gain is counted. One that runs out of steps may have up to 50 meV left. The size correction (after Kumagai and Oba) uses a static permittivity of 8.2 to 9.2 by axis.", "Where Cu has a partly filled d or f shell, its levels are less sure, since r²SCAN misplaces such a shell.", "The remaining notes are on the crystal's structure and ground state.", "r²SCAN puts Cu's and Ag's filled d levels too high, so such a compound's gap is typically 0.6 to 1.1 eV too narrow, and can close."], "caution": "Some of these results are doubtful; see the notes after them.", "values": {"host_band_gap_eV": 2.67, "stable_charges": [0, -1], "transition_levels": [{"charges": "0/-1", "above_valence_band_eV": 0.14, "below_conduction_band_eV": 2.53, "kind": "probably a shallow acceptor"}], "formation_energy_with_fermi_level_at_valence_band_top_eV": {"0": 0.74, "-1": 0.88}, "formation_energy_with_fermi_level_in_mid_gap_eV": -0.45, "growth_for_these_energies": {"favours_the_defect": "most", "chemical_potentials_from_elements_at_0_K_eV": {"Cu": 0.0, "Zn": -1.13}, "in_equilibrium_with": ["solid Cu₃SiS₄ from Alexandria"]}, "opposite_growth": {"chemical_potentials_from_elements_at_0_K_eV": {"Cu": -0.06, "Zn": -0.91}, "in_equilibrium_with": ["solid Cu₄Si from our own calculations", "solid SiS₂ from the Materials Project", "solid ZnS from the Materials Project"], "adds_to_formation_energy_eV": 0.29}, "unpaired_electrons": {"0": 1, "-1": 0}}, "structure": {"cell": {"a": 7.311, "b": 6.41, "c": 6.116}, "sites": [["Cu", "4b", 0.248, 0.1717, 0], ["Zn", "2a", 0, 0.3483, 0.4908], ["Si", "2a", 0, 0.6702, 0.9897], ["S", "2a", 0, 0.3553, 0.8738], ["S", "2a", 0, 0.6804, 0.3405], ["S", "4b", 0.2371, 0.8341, 0.8712]], "relaxed_in": "r²SCAN", "starting_structure": "a measured one from the Crystallography Open Database"}, "ground_state": {"method": "r²SCAN", "program": "our DFT code", "energy_above_hull_meV_per_atom": 0, "magnetic_order": "none"}, "notes_on_the_results": {"notes": ["Aligned by the mean electrostatic potential, HSE06's valence-band top lies 0.72 eV below r²SCAN's, and its conduction-band bottom 0.14 eV above r²SCAN's, whose gap is 1.80 eV with the supercell's settings. Unless it is said below, a deep level stays put while those edges move, so its depth changes by that edge's shift.", "At a charge of 0 the hole has a wide orbital made of the band's own states, so that hole's energy is counted from the valence-band top, and moves with it from r²SCAN to HSE06.", "At a charge of −1, it has 4 S at 2.28 to 2.33 Å, where Zn had 4 S at 2.32 to 2.37 Å. At a charge of 0, with one unpaired electron, it has 4 S at 2.28 to 2.32 Å, where Zn had 4 S at 2.32 to 2.37 Å.", "With the Fermi level at the valence-band top, the formation energy is 0.95 eV at a charge of +1. By these runs that charge is never stable, and in a larger cell the defect may not keep it.", "With the Fermi level less than 1.79 eV below the conduction-band bottom its energy is below zero, so it would form until it had pushed the Fermi level back.", "The level (0/−1) is probably shallow, since nearly all of its depth is the correction for the cell's size. Only the nearest neighbours are listed, so longer bonds may be left out. HSE06 often makes so wide a gap too narrow, by a few tenths of an eV or, in the widest, by over 2 eV, so levels may lie further from one edge or both than is given, and one just inside the true gap may be missed. The edges' error also passes into the formation energies of charged states, and of those with a shallow or localised carrier.", "Another form of this crystal is 2 meV per atom lower, so this one may be unstable to a distortion that this supercell can't hold."]}, "run_times": {"this_property": ["Our DFT code, r²SCAN single point (16 atoms, 36 k-points): 14 s on 4 vCPUs (AMD EPYC).", "Our DFT code, HSE06 single point with band energies (16 atoms, 36 k-points, bands at 1 k-point): 91 s on 16 vCPUs (AMD EPYC).", "Our DFT code, r²SCAN single point with band energies (16 atoms, 64 k-points, bands at 4 k-points): 20 s on 4 vCPUs (AMD EPYC).", "Our DFT code, r²SCAN DFPT Γ-point phonons, permittivity and Born charges with their ground state (16 atoms, 54 k-points, 54-point k-mesh for the density and further k-points of its own for the field's response): 68 s on 16 vCPUs (AMD EPYC).", "pydefect, finite-size charge corrections, 13 runs: 2 s each on 4 vCPUs (AMD EPYC), summing to 26 s.", "Its runs, timed or not, include those on the perfect crystal, and any on an element, but not those behind its hull of competing phases."]}}